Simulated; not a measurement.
{"formula": "YInTeSe", "space_group": "R3m", "property": "large polarons", "method": {"name": "r²SCAN+rVV10, by Fröhlich's model and Feynman's solution of it, from the band masses, the Born charges and the vibrations at Γ, with the response to a field in r²SCAN", "program": "dft", "known_error": "In our tests on six simple semiconductors and halides, the electrons' coupling lay within 20% of the value that follows from measurements in five (listed by Devreese, arXiv:cond-mat/0004497) and was half of it in CuCl (whose measured phonon we took from memory), and holes, edges of d or f bands and compounds of Pb, Bi or Po weren't tested."}, "notes": ["Spin–orbit coupling is left out. Where an edge is made of the levels of In or Te or Se, other than s levels, it can change that carrier's mass severalfold, and the other values change with the mass.", "Masses are in electron masses, at the polar phonons' energy from each band edge, and α is the Fröhlich coupling. The model leaves out short-range forces, which can trap a carrier whatever its α.", "Here k is in the reciprocal vectors of the cell that is given.", "The remaining notes are on the crystal's structure and ground state.", "Without spin–orbit coupling, a narrow gap in r²SCAN+rVV10 of a compound of Sb, Te, Hg or Tl can be too wide as well as too narrow."], "caution": "Some of these results are doubtful; see the notes after them.", "structure": {"cell": {"a": 4.239, "c": 23.971}, "sites": [["Y", "3a", 0, 0, 0], ["In", "3a", 0, 0, 0.1639], ["Te", "3a", 0, 0, 0.5862], ["Se", "3a", 0, 0, 0.3932]], "relaxed_in": "r²SCAN+rVV10", "starting_structure": "a calculated one from the Alexandria database"}, "values": {"electron_frohlich_coupling": 1.5, "electron_polaron_binding_meV": 30, "electron_polaron_mass_m_e": 0.96, "hole_frohlich_coupling": 0.814, "hole_polaron_binding_meV": 16, "hole_polaron_mass_m_e": 0.26, "mean_longitudinal_polar_phonon_meV": 19}, "ground_state": {"method": "r²SCAN+rVV10", "program": "dft", "energy_above_hull_meV_per_atom": 79, "magnetic_order": "none"}, "notes_on_the_results": {"notes": ["ε∞ is 9.73 and ε₀ is 24.6, and 1/ε∞ − 1/ε₀, as a mean over directions, is 0.0617. The longitudinal polar modes that screen most lie between 11 and 26 meV.", "Electrons, at the zone-boundary point k = (0, 0.5, 1): the conductivity mass is 0.68, and α uses ⟨√m⟩² = 0.81. Summed over the polar modes, α is 1.50, and with a mean phonon of 19 meV the length √(ħ/2mω) is 15.6 Å. The polaron is bound by 29.6 meV, and its mass is 0.96. With the band's anisotropy, the coupling is taken to add to the polaron's mass as α = 1.82 would in a round band. By direction and band, the masses run from about 0.34 to 2.1 or more, so one mass stands for them only roughly.", "Holes, at the zone-boundary point k = (0, 0, 1.5): the conductivity mass is 0.22, and α uses ⟨√m⟩² = 0.24. Summed over the polar modes, α is 0.81, and with a mean phonon of 19 meV the length √(ħ/2mω) is 28.8 Å. The polaron is bound by 15.9 meV, and its mass is 0.26.", "With so narrow a calculated gap, ε∞ and a light band's mass can be far off, and the polarons' values with them."]}, "run_times": {"this_property": ["r²SCAN+rVV10 finite-difference Γ-point phonons with their ground state (4 atoms, 196 k-points): 21 s on 16 vCPUs (Intel Xeon).", "r²SCAN DFPT permittivity and Born charges with their ground state (4 atoms, 196 k-points, further k-points of its own for the field's response): 51 s on 4 vCPUs (AMD EPYC).", "r²SCAN+rVV10 single point with band energies, 2 runs (4 atoms, 242 k-points): 13 s (bands at 56 k-points) and 17 s (bands at 98 k-points) on 4 vCPUs (Intel Xeon).", "Together these used 11 vCPU-minutes."]}}